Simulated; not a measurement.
{"formula": "KAmO4", "space_group": "C2/c", "property": "orbital make-up of the electronic states", "method": {"name": "r²SCAN, with Löwdin's projections of the states", "program": "our DFT code", "known_error": "In our tests on 61 crystals, our DFT code and VASP agreed within 0.05 eV on a centre and 1 point on a share nine times in ten, but another choice of orbitals often changes a share by 10 to 60% of itself, and typically moves a centre by 0.1 eV, or by 0.3 for an early metal's d and 0.7 for a metal's p."}, "notes": ["Our DFT code projects the states on free atoms' orbitals, made orthogonal by Löwdin's method, and our own script averages over energy, so counts and shares are approximate.", "A shell's centre is the mean energy of the middle 80% of its filled states, over all its element's atoms, and its marks are the means around their 10% and 90% points. Its count includes its share of the bonds, so a formally empty shell has one too.", "What a shell has below the lowest energy that is counted, as in the 2s bands of N, O and F, is left out, so its count can be short.", "Energies are from the valence-band top, and states are counted down to −12 eV, or −17 for K 3p. A shell may have gaps between its marks, so its centre is a mean and needn't be a level. Weight in a distant band can pull a mark far out, and the centre too.", "In reality the 5f states of Am are much changed by spin–orbit coupling and by correlation, which are left out, so their figures are only a rough guide.", "The shares of the highest filled and the lowest empty state are means over any states that are degenerate with them. Those within 0.3 eV can differ, since a flatter band nearby can outweigh that state.", "The rest of the states lies in shells that aren't named, such as most elements' outer s, or in no orbital, as between the atoms. Most metals' empty p shells aren't projected on, so their neighbours' counts and shares take in part of that weight.", "The d shell of Am is wide enough to take in part of the neighbours' states, so its weight in the filled states can be too high.", "The remaining notes are on the crystal's structure and ground state.", "Rough estimates, from structures that learned potentials relaxed, put some other structures of this formula higher, and DFT didn't calculate them.", "Nearly all the compounds of Am from which the hull is built are copies of like elements' compounds, so a missing competing phase is likelier than usual.", "A partly filled 5f shell has several states in r²SCAN, and a calculation can end in one that is up to 0.1 eV per atom above the lowest, with another gap and another ranking of the magnetic orders. In our tests against measurement, r²SCAN bound trivalent americium too weakly, by about 0.8 eV for each Am atom, and tetravalent by 0.4. So it can make americium divalent where it really isn't.", "r²SCAN puts the filled 5f levels of americium too high and the empty ones too low, so the real gap may be much wider than r²SCAN's, as it was by 1.5 to 2 eV in our tests of three dioxides.", "With spin–orbit coupling a gap in r²SCAN is usually too narrow, so it needn't be nearer the real one than the gap without.", "r²SCAN can choose the wrong magnetic order, or give one to a crystal that really has none."], "caution": "The crystal's structure or ground state is in some doubt; see the notes after the results.", "values": {"filled_shells": {"K 3p": {"electrons_per_atom": 6.0, "centre_eV": -11.7, "lower_mark_eV": -11.9, "upper_mark_eV": -11.6}, "Am 6d": {"electrons_per_atom": 1.6, "centre_eV": -3.69, "lower_mark_eV": -4.5, "upper_mark_eV": -2.1}, "Am 5f": {"electrons_per_atom": 5.9, "centre_eV": -2.08, "lower_mark_eV": -3.6, "upper_mark_eV": -0.5}, "O 2p": {"electrons_per_atom": 4.4, "centre_eV": -2.66, "lower_mark_eV": -4.2, "upper_mark_eV": -0.8}}, "shares_within_0.3_eV_of_the_valence_band_top_percent": {"Am 5f": 54, "O 2p": 42, "Am 6d": 1, "the rest": 4}, "shares_within_0.3_eV_of_the_conduction_band_bottom_percent": {"Am 5f": 56, "O 2p": 40, "Am 6d": 1, "the rest": 4}, "shares_of_the_highest_filled_state_percent": {"O 2p": 48, "Am 5f": 47, "the rest": 4}, "shares_of_the_lowest_empty_state_percent": {"Am 5f": 57, "O 2p": 39, "the rest": 4}}, "structure": {"cell": {"a": 12.598, "b": 5.487, "c": 5.759, "beta": 110.89}, "sites": [["K", "4e", 0, 0.201, 0.25], ["Am", "4c", 0.25, 0.25, 0], ["O", "8f", 0.1151, 0.3877, 0.9414], ["O", "8f", 0.1843, -0.0487, 0.1845]], "relaxed_in": "r²SCAN", "starting_structure": "a guess, made by putting other elements into another crystal's structure, with its cell estimated from like compounds, by learned potentials and a fit to DFT's volumes"}, "ground_state": {"method": "r²SCAN", "program": "our DFT code", "energy_above_hull_meV_per_atom": 88, "magnetic_order": "antiferromagnetic", "kind_of_order_is_decided_in_this_method": false}, "notes_on_the_results": {"notes": ["The highest energy at which K 3p holds most of the states is −11.50 eV, and the next band begins 6.70 eV above that.", "The remaining notes are on the crystal's structure and ground state.", "The ground state's moments on americium are the spins alone, without the orbital moments that spin–orbit coupling brings. The real moments on americium, and their order, may be quite different, or they may vanish.", "The magnetic order is undecided, since the lowest states are too close to rank with confidence."]}, "run_times": {"this_property": ["Our DFT code, r²SCAN single point with density of states (24 atoms, 90 k-points, 500-point k-mesh for the density of states, spin-polarised): 2.1 min on 16 vCPUs (Intel Xeon)."]}}